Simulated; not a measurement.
{"formula": "Th7Rh3", "space_group": "P6_3mc", "property": "relaxed structure and ground state", "method": {"name": "PBEsol", "program": "VASP 6.6.1", "in_general": "The crystal is relaxed with density functional theory in VASP, a plane-wave PAW code, using PBEsol, a GGA functional, with spin. DFT starts from a learned potential's guess (PET-MAD or PET-OMat) where that lies near the starting structure, and from the starting structure too where the guess goes far. A few collinear magnetic orders are tried wherever a moment survives, and the relaxation keeps the starting symmetry unless such an order lowers it. All this is at 0 K, for perfectly ordered crystals, without zero-point energy, spin–orbit coupling, a Hubbard U or long-range dispersion forces. VASP gives the energies, forces and stresses, and our own optimiser moves the atoms and the cell, with the stress corrected for the finite cutoff."}, "notes": ["Thorium has no stable isotope, so this crystal is radioactive."], "values": {"volume_Å3_per_atom": 26.28, "density_g_per_cm3": 12.21, "formation_energy_eV_per_atom": -0.541, "band_gap_eV": 0.0, "magnetic_order": "none"}, "structure": {"cell": {"a": 9.898, "c": 6.195}, "sites": [["Th", "2b", "1/3", "2/3", 0], ["Th", "6c", 0.1277, 0.8723, 0.1841], ["Th", "6c", 0.4577, 0.5423, 0.4725], ["Rh", "6c", 0.186, 0.814, 0.7329]], "relaxed_in": "PBEsol", "starting_structure": "a measured one from the Crystallography Open Database", "before_relaxation": {"space_group": "P6_3mc", "cell": {"a": 10.028, "c": 6.293}, "sites": [["Th", "2b", "1/3", "2/3", 0], ["Th", "6c", 0.126, 0.874, 0.19], ["Th", "6c", 0.456, 0.544, 0.47], ["Rh", "6c", 0.185, 0.815, 0.75]]}}, "measured": ["Measured at an unlisted temperature: a = 10.028 Å and c = 6.293 Å (Ferro and Rambaldi, Acta Crystallographica 14, 1094, 1961; COD 2310902). The relaxed volume is 4.1% smaller. In the measured cell, the relaxed fractional coordinates put every atom within 0.08 Å of its measured place."], "notes_on_the_results": {"notes": ["Relaxed Th₇Rh₃: space group P6_3mc, 20 atoms in the primitive cell, 26.28 Å³ per atom, 12.21 g/cm³", "Neighbours: Th1 has 3 Rh at 3.02 Å and 12 Th at 3.59 to 3.90 Å. Th2 has 4 Rh (2 at 2.84, 1 at 2.97 and 1 at 3.54 Å) and 11 Th (2 at 3.56, 1 at 3.70 and 8 at 3.79 Å). Th3 has 4 Rh (2 at 2.85 and 2 at 3.52 Å, the nearest two 100° apart) and 11 Th at 3.42 to 3.90 Å. Rh has 9 Th (6 at 2.84 to 3.02 and 3 at 3.52 to 3.54 Å).", "Formation energy: −0.541 eV per atom, from fcc Th (space group Fm-3m) and fcc Rh (space group Fm-3m).", "Magnetism: no moments. No lower state came from starting with parallel spins.", "Band gap (PBEsol): none, so it is a metal. The density of states at the Fermi level, averaged over about 0.1 eV, is 1.15 per eV per atom."]}, "run_times": {"this_calculation": ["VASP, PBEsol single point, 4 runs (20 atoms): from 1.7 min (12 k-points, spin-polarised, light settings) to 5.5 min (112 k-points) on 32 vCPUs, summing to 13 min.", "The learned potential PET-OMat, finite-difference Hessian to precondition DFT's relaxation (20 atoms): 13 s on 4 vCPUs (AMD EPYC).", "VASP, PBEsol relaxation (20 atoms, 45 k-points, 5 steps): 7.5 min on 32 vCPUs (Intel Xeon).", "VASP, PBEsol single point with band energies (20 atoms, 112 k-points, bands at 52 k-points): 13 min on 32 vCPUs (Intel Xeon).", "Together these used 18 vCPU-hours."]}}